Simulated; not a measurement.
{"formula": "La2VRh3As4", "space_group": "P-4m2", "property": "electric field gradients and quadrupole couplings", "method": {"name": "r²SCAN", "program": "dft", "known_error": "In our tests on 74 crystals, none a known magnet or with a U, 83 quadrupole couplings lay typically 10% from the measured ones, but small ones can be far off, and in four salts with nearly degenerate d orbitals Fe's Mössbauer splittings were mostly 1.6 to 3 times too large."}, "notes": ["The gradients are for atoms at rest. Vzz is the tensor's principal value of largest size. A coupling is the size of eQVzz/h, for the isotope's tabulated quadrupole moment Q (Stone, IAEA, INDC(NDS)-0833, 2021). A site's number counts its element's sites in the structure's order.", "The gradients are those of the magnetic state, whose order, uneven filling of the orbitals or slight distortion can give a site a gradient or an asymmetry that the structure's symmetry forbids. Where it makes a site's atoms differ, the largest is given. An NQR line leaves out the hyperfine field of that order, which would split it.", "The remaining notes are on the crystal's structure and ground state.", "r²SCAN can give a metal moments that are too large, or that the real one lacks, and can choose the wrong order."], "caution": "Some of these results are doubtful; see the notes after them.", "structure": {"cell": {"a": 4.356, "c": 9.988}, "sites": [["La", "2g", 0, 0.5, 0.2608], ["V", "1a", 0, 0, 0], ["Rh", "1b", 0.5, 0.5, 0], ["Rh", "2g", 0, 0.5, 0.6134], ["As", "1c", 0.5, 0.5, 0.5], ["As", "1d", 0, 0, 0.5], ["As", "2g", 0, 0.5, 0.8669]], "relaxed_in": "r²SCAN", "starting_structure": "a calculated one from the Alexandria database"}, "values": {"sites": {"La": {"Vzz_1e21_V_per_m2": -0.99, "asymmetry": 0.93, "isotope": "139La", "quadrupole_coupling_size_MHz": 4.94, "highest_NQR_line_MHz": 0.96}, "V": {"Vzz_1e21_V_per_m2": 0.49, "asymmetry": 0.0, "isotope": "51V", "quadrupole_coupling_size_MHz": 0.616, "highest_NQR_line_MHz": 0.132}, "Rh1": {"Vzz_1e21_V_per_m2": 0.28, "asymmetry": 0.0}, "Rh2": {"Vzz_1e21_V_per_m2": -4.3, "asymmetry": 0.39}, "As1": {"Vzz_1e21_V_per_m2": -9.44, "asymmetry": 0.0, "Vzz_axis": "along c", "isotope": "75As", "quadrupole_coupling_size_MHz": 71.0, "highest_NQR_line_MHz": 35.5}, "As2": {"Vzz_1e21_V_per_m2": -9.83, "asymmetry": 0.0, "Vzz_axis": "along c", "isotope": "75As", "quadrupole_coupling_size_MHz": 73.9, "highest_NQR_line_MHz": 36.9}, "As3": {"Vzz_1e21_V_per_m2": -5.96, "asymmetry": 0.54, "Vzz_axis": "at right angles to c", "isotope": "75As", "quadrupole_coupling_size_MHz": 44.8, "highest_NQR_line_MHz": 23.4}}}, "ground_state": {"method": "r²SCAN", "program": "dft", "energy_above_hull_meV_per_atom": 41, "magnetic_order": "antiferromagnetic"}, "notes_on_the_results": {"notes": ["By Löwdin's projections, As1's p orbital along the axis of Vzz holds 1.27 electrons, and the two across it 1.10 each on average; As2's p orbital along the axis of Vzz holds 1.27 electrons, and the two across it 1.10 each on average; As3's p orbital along the axis of Vzz holds 1.30 electrons, and the two across it 1.24 each on average. These counts move charge from anions to cations, so they compare only between sites with like neighbours, and to about 0.03 electron. In our tests an imbalance of under 0.2 electron followed the gradient poorly.", "At La, V, Rh1 and Rh2, a coarser mesh of k-points may change the gradient by up to a quarter, or by 0.04 × 10²¹ V/m² where it is small.", "Where the asymmetry is near 1, Vzz's sign and axis say little."]}, "run_times": {"this_property": ["r²SCAN single point with electric field gradients, 2 runs (20 atoms, spin-polarised): 52 s (256 k-points) and 77 s (484 k-points) on 16 vCPUs (AMD EPYC).", "r²SCAN single point (20 atoms, 256 k-points, spin-polarised): 63 s on 16 vCPUs (AMD EPYC).", "Together these used 51 vCPU-minutes."]}}